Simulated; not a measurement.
{"property": "XPS core-level shifts at a defect", "host": "crystalline InGaZnO₄, with Ga and Zn ordered in rows", "formula": "InGaZnO4", "space_group": "P2/m", "defect": "N on a site of O", "symbol": "N_O(-1)", "charge": -1, "series": ["Core-level shifts of the host's atoms around a guest on a site of O in crystalline InGaZnO₄, with Ga and Zn ordered in rows"], "method": "Every value is calculated by DFT, and not measured, in the plane-wave PAW program VASP 6.6.1. The cell has 168 sites, on a lattice from r²SCAN in our DFT code, with one mean-value k-point, a cutoff of 410 eV, a finer grid for the density than usual and the PAW files Ga_d_GW, In_d, N, O and Zn. The start is the lowest state of this charge in an earlier search of many sites, shapes and spins, in r²SCAN and HSE06. Its relaxation is in the meta-GGA r²SCAN, as a closed shell. That state's bonds, charges and core levels are used to choose at most three atoms, within 5.5 Å of the defect. On that structure, r²SCAN, the screened hybrid HSE06 and the GGA PBEsol give each one's binding energy as the difference of two total energies (ΔSCF), without and with a whole core hole. Its electron leaves the cell, the valence electrons relax, and the atoms and the other core electrons are held. The hole has no spin, and there is no spin–orbit coupling. Such an energy holds a constant of the PAW file, so only its shift is given, from a reference in the same supercell. Our own code aligns each cell with the perfect one by its far atoms' core levels, and takes out the potential of a charged defect's images, as Kumagai and Oba's point charges (Phys. Rev. B 89, 195205) in the crystal's calculated static permittivity. Bader charges are from critic2, with the smooth valence density summed in the whole density's basins, so they can differ from all-electron ones. The warm-ups start from neutral atoms' density, which in a charged cell draws a harmless warning from VASP's mixer (BRMIX).", "definitions": "A positive shift is to a higher binding energy. It's that between two peaks of one sample, with one Fermi level, in the limit of few defects. A defect that moves the Fermi level also moves all the peaks together, which isn't counted. A charged defect's own potential is counted, with no screening by free carriers or by a nearby defect of the other sign. The initial-state part is from the Kohn–Sham core level in the ground state, and the screening part is the rest, which is negative where the electrons screen the hole better than at the reference. The final state is the one that an SCF with a closed shell reached, and there are no satellites, widths or intensities. Few atoms lie beside a dilute defect, so a shift doesn't show that its peak could be seen. A small v is a vacancy.", "lab_check": "This method missed its lab check, whose mark was a mean miss of 25%. On 36 shifts of a host's atom with one or two known bonds changed, r²SCAN's mean miss was 0.63 eV, or 56% of the measured shifts' mean size (59% in HSE06 and 52% in PBEsol). Of the 34 that were measured at 0.3 eV or more, it gave 33 the right sign and 1 almost no shift, but it gave the smaller shift of Si–H in silicon the wrong sign. All are lines of O, C, Si, Ge or As, so no metal's line was checked, and none was measured at a lone defect in a bulk crystal. They are of the same bond at a surface, at an interface or in a film, where its strain, screening and charge differ. Our shift was too large in 13 of the 14 where our defect was charged (mostly O–H), and too small in 15 of the 22 where it was neutral. On 6 shifts between two forms of a guest, mostly in heavily doped or implanted samples, r²SCAN's mean miss was 2.55 eV (89%), with every sign right. Most of that miss is from two shifts in SiO₂ between forms of opposite charge, which it made about 2.5 times too large.", "known_error": "In our tests in r²SCAN, a cell about twice as large moved 35 shifts at 16 charged defects by a mean 0.02 eV (1.5% of their mean size) and at most 0.08, and 12 shifts at 6 neutral ones by a mean 0.04 eV (6%) and at most 0.15, at a deep defect in silicon. A cutoff of 600 eV with harder PAW files for the light elements moved 20 shifts by a mean 0.01 eV (0.7%). Like atoms' core levels in the perfect cells differ by up to 0.04 eV, and mostly by under 0.01, so a shift of under 0.1 eV means little. Searching 61 defects again, with three times the random moves, found a lower state at 7 of their 183 stable charges (4%).", "notes": ["N's own line isn't given, as this defect is the reference for N's other forms in this crystal."], "lines": [{"line": "Ga 2p", "atom": "Ga3", "which": "the Ga whose bonds the defect changes most, or one of several such, which is on or near a site of its own, 1.9 Å from the nearest part of the defect", "neighbours_in_r²SCAN": "1 N at 1.87 Å and 4 O at 1.90 to 2.34 Å", "Bader_charge_in_r²SCAN_e": 1.83, "against": "the line of Ga in the perfect crystal", "shift_eV": {"r²SCAN": -0.82, "HSE06": -0.86, "PBEsol": -0.76}, "agreement_between_methods": "The three methods agree on the sign. They span 0.10 eV, or 12% of their mean size.", "parts_in_r²SCAN_eV": {"initial_state": -0.66, "screening": -0.16}, "alignment_and_images_included_in_r²SCAN_eV": -0.28, "reference_sites_in_r²SCAN": [{"neighbours": "5 O at 1.88 to 2.15 Å", "Bader_charge_e": 1.93}]}, {"line": "O 1s", "atom": "O7", "which": "of the O at and around the defect, the one with the largest initial-state shift, which is on or near a site of its own, 2.8 Å from the nearest part of the defect", "neighbours_in_r²SCAN": "2 Ga at 1.83 to 2.35 Å and 2 Zn at 1.93 to 2.01 Å", "Bader_charge_in_r²SCAN_e": -1.32, "against": "the line of O on the same kind of site in the perfect crystal", "shift_eV": {"r²SCAN": -0.92, "HSE06": -0.95, "PBEsol": -0.87}, "shift_from_the_mean_line_of_all_its_sites_eV": {"r²SCAN": -0.84, "HSE06": -0.88, "PBEsol": -0.78}, "agreement_between_methods": "The three methods agree on the sign. They span 0.08 eV, or 9% of their mean size.", "parts_in_r²SCAN_eV": {"initial_state": -0.9, "screening": -0.02}, "alignment_and_images_included_in_r²SCAN_eV": -0.28, "reference_sites_in_r²SCAN": [{"is_this_atom's": true, "share": 0.25, "neighbours": "2 Ga at 1.88 to 2.15 Å and 2 Zn at 1.97 to 1.98 Å", "Bader_charge_e": -1.3, "shift_from_the_mean_eV": 0.07}, {"share": 0.25, "neighbours": "2 Ga at 1.89 to 1.90 Å and 2 Zn at 1.99 to 2.34 Å", "Bader_charge_e": -1.3, "shift_from_the_mean_eV": 0.27}, {"share": 0.25, "neighbours": "1 Zn at 1.98 Å and 3 In at 2.15 to 2.17 Å", "Bader_charge_e": -1.28, "shift_from_the_mean_eV": -0.24}, {"share": 0.25, "neighbours": "1 Ga at 1.94 Å and 3 In at 2.21 to 2.23 Å", "Bader_charge_e": -1.3, "shift_from_the_mean_eV": -0.1}]}, {"line": "Zn 2p", "atom": "Zn4", "which": "the Zn whose bonds the defect changes most, or one of several such, which is on or near a site of its own, 1.9 Å from the nearest part of the defect", "neighbours_in_r²SCAN": "1 N at 1.93 Å and 4 O at 2.00 to 2.48 Å", "Bader_charge_in_r²SCAN_e": 1.26, "against": "the line of Zn in the perfect crystal", "shift_eV": {"r²SCAN": -0.77, "HSE06": -0.81, "PBEsol": -0.7}, "agreement_between_methods": "The three methods agree on the sign. They span 0.11 eV, or 14% of their mean size.", "parts_in_r²SCAN_eV": {"initial_state": -0.51, "screening": -0.26}, "alignment_and_images_included_in_r²SCAN_eV": -0.28, "reference_sites_in_r²SCAN": [{"neighbours": "5 O at 1.97 to 2.34 Å", "Bader_charge_e": 1.33}]}], "structure_in_r²SCAN": {"shape": "One N lies on a 4-fold site of O, with 2 Ga at 1.87 Å and 2 Zn at 1.93 to 2.07 Å. The site of O that holds N is of kind 2 of 4, which has 2 Ga at 1.90 Å and 2 Zn at 1.99 to 2.34 Å in the perfect crystal.", "largest_force_eV_per_Å": 0.03, "triplet_above_the_closed_shell_at_this_structure_and_k_point_eV": 1.94, "nearest_and_most_shifted_atoms": {"columns": "atom, x, y and z (Å from the defect's middle), Bader charge (e), and initial-state shift (eV; Ga 2p, O 1s and Zn 2p) from its own site in the perfect crystal, or for one of the defect's own atoms from its reference", "rows": ["N1 0.000 0.000 0.000 -1.57 –", "Ga2 -1.583 0.929 -0.354 +1.83 -0.66", "Ga3 0.017 -1.837 -0.350 +1.83 -0.66", "Zn4 1.635 0.936 -0.406 +1.26 -0.51", "Zn5 0.045 0.022 2.071 +1.31 -0.78", "O6 -0.004 -1.982 1.981 -1.32 -0.89", "O7 -1.716 0.982 1.995 -1.32 -0.90", "O8 1.819 1.046 2.069 -1.31 -0.73", "O9 -1.646 0.964 -2.313 -1.31 -0.34", "O10 0.017 -1.910 -2.312 -1.31 -0.35", "O11 1.679 0.964 -2.409 -1.28 -0.35", "O12 -1.570 -2.821 -0.018 -1.31 -0.37", "O13 -3.230 0.053 -0.016 -1.31 -0.36", "O14 -1.678 2.825 -0.113 -1.31 -0.36", "O15 1.614 -2.867 -0.128 -1.31 -0.35", "O16 1.756 2.894 0.009 -1.31 -0.34", "Ga17 -3.274 0.023 2.128 +1.93 -0.45"]}, "primitive_cell_Å": ["6.6346 0.0248 0.0275", "-1.6479 2.8543 0.0000", "1.6985 0.9806 8.6074"], "supercell_matrix": [[-2, -3, 1], [0, 3, -1], [-1, -3, -1]], "nearest_image_Å": 13.2}, "run_times": ["r²SCAN relaxation in VASP, with core levels and a triplet's single point (168 atoms): 3,899 s on 16 vCPUs (AMD EPYC).", "r²SCAN relaxation of the perfect cell in VASP, with core levels (168 atoms): 1,183 s on 16 vCPUs (AMD EPYC).", "r²SCAN single point in VASP, and its Bader charges in critic2, 2 runs (168 atoms): 760 to 1,279 s each on 16 vCPUs (AMD EPYC).", "r²SCAN single points without a core hole and with each, in VASP, from a semilocal warm-up, 4 runs (168 atoms): 829 to 4,569 s each on 16 vCPUs (AMD EPYC, Intel Xeon).", "HSE06 single point without a core hole, in VASP, from a semilocal warm-up, 2 runs (168 atoms): 3,777 to 4,164 s each on 16 vCPUs (AMD EPYC).", "HSE06 single point with a core hole, in VASP, from a semilocal warm-up, 9 runs (168 atoms): 2,747 to 5,590 s each on 16 vCPUs (AMD EPYC, Intel Xeon).", "PBEsol single points without a core hole and with each, in VASP, from a semilocal warm-up, 4 runs (168 atoms): 487 to 3,202 s each on 16 vCPUs (AMD EPYC).", "PBEsol single point without a core hole, in VASP, from a semilocal warm-up (168 atoms): 293 s on 16 vCPUs (AMD EPYC)."]}